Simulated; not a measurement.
{"film": "organosilicate glass (SiCOH) with two methyl groups to three Si", "gas": "N₂", "method": "Plane-wave PAW DFT in VASP 6.6.1, at Γ, in fixed periodic cells with one neutral molecule or atom of the gas. The learned potential PET-MAD-S 1.6, with D3, proposed the sites and paths, and chose the optimiser's steps. Any structure here was then relaxed on r²SCAN+rVV10's own forces, with a cutoff of 400 eV and VASP's standard PAW datasets for most non-metals. Those settings also gave the vibrations, and leave multiple bonds such as N₂'s about 1% too long. Energies are single points at those structures, with more accurate datasets and a cutoff of 600 eV, in r²SCAN+rVV10, rev-vdW-DF2, PBE0-D3(BJ) and r²SCAN. The last lacks long-range dispersion, and any of them may prefer another site or path than the first's. Spin is assumed to be absent. Energies have no zero-point or thermal term, unless they say so.", "cells": "The film is modelled by 5 periodic cells, with no surface, which were chosen from 12 for a low energy and a wide gap. Each was built from chosen groups, with no dangling bond, by Wooten, Winer and Weaire's bond switching on our own rough springs, at a chosen 1.45 g/cm³, so its chemistry is assumed, and a deposited film has more defects. The learned potential PET-MAD-S 1.6 then relaxed each, with or without a brief anneal, and kept whichever of 50 or more local disturbances lowered it, and r²SCAN+rVV10 relaxed it to zero stress. This case tried 5 of them, with their atoms relaxed again in VASP.", "check_against_measurements": "This case has no verdict of its own. r²SCAN+rVV10's medians, with zero-point energy, were compared with measurements by marks that were set beforehand. Plain, melt-quenched amorphous SiO₂ passes, against silica glass. For He, Ne, H₂, O₂, Ar and N₂ the barriers to diffusion are off by 0.11 eV (14%) on average, and the permeabilities, at 200 to 1,000 °C, by a factor of 5. With Kr too, the permeabilities' activation energies are off by 0.16 eV (19%). Ar's barriers are too high, and O₂'s and N₂'s too low. SiO₂ of ordinary density that was built by bond switching is too open: its permeabilities are about 30 times too high, and their activation energies just miss their mark of 25%. A looser set of four barriers to diffusion, whose real films may differ from these cells, is off by 44%, and misses its mark of 35%. He's in amorphous ZrSiO₄ is within 1%, and water's is too low by under 10% in SiO₂ and by about a quarter in porous SiCOH, but H₂'s in hydrogenated carbon is six times too high. Against membranes that probably have pores or defects, with no mark, the activation energies of He and H₂ in SiC:H are six to eight times too high, and in the most methylated SiCOH, He's is about 20% too high and CO₂'s a third of the measured one. So a deposited film may pass a gas far more easily than these cells do.", "known_errors": "These are of the barrier to permeation in r²SCAN+rVV10, with percentages of the values' mean size. A case's cells scatter by 0.42 eV (37%) on average, as a standard deviation, so a median of five is itself rough. In cells of 22 films, nearly all of light elements, eight k-points or single points in a second code (our DFT code) each moved it by under 0.01 eV (under 1%) on average. Relaxing at the final settings moved it by 0.02 eV (1%), mostly through one cell that fell by a fifth. In the learned potential, eight copies of the cell with one molecule lowered it by 0.04 eV (3%) on average, and by up to 0.12 eV, in the 20 that converged. A harder search from another seed gave the same value, to 0.03 eV, in 24 of 28 cells, a lower one in two, a higher one in one, and no path in one. ", "film_alone": {"atoms_in_a_cell": {"Si": 27, "C": 18, "O": 45, "H": 54}, "density_g_per_cm3": 1.61, "median_gap_at_Γ_eV": {"r²SCAN+rVV10": 6.12, "rev-vdW-DF2": 5.34, "PBE0-D3(BJ)": 7.88, "r²SCAN": 6.26}}, "definitions": "A cell's path is the lowest that was found on which the gas can go on without end, in any one direction, through the periodic film. A window is a narrow place between two voids, and a top is a maximum of the energy along a path. The barrier to permeation is the highest top's energy minus the free gas's, and is negative where the whole path lies below that. The barrier to diffusion is that top's energy minus the cell's lowest site's, for a gas that has come to equilibrium among the sites. The gas has to stay whole, with no new covalent bond, though it may bind to a metal's ion, and H₂O, NH₃, HF and H₂ to any cation. Nothing here includes pinholes, cracks, grain boundaries, pores wider than a cell or transport after a reaction, any of which can carry far more in a real film. The potential searched the windows, dropping any hop in which the gas reacts, and it alone shows that a path joins up. DFT converged those of its tops that could be the highest, and their rivals, and then relaxed to both sides of the highest. A ring is a loop of the film's bonds at that top. The gas is followed in straight lines from the top to the minima on both sides, and may cross the smallest ring well before or after the top, which counts only if that ring is still whole. A larger ring is also named if one was found around the gas at the top. A top's lowest vibration is taken for the one along the path, and is left out. The gas's vibrations are harmonic, with the film held. One whose force constant is negative or under 0.05 eV/Å² is listed as soft, and is raised to that wherever it's used. The film's strain energy is that of its atoms as they stand, with the gas taken away, minus the relaxed film's. Two of the film's atoms count as bonded up to 0.33 Å beyond their covalent radii's sum, but not a metal to a metal, Si or Ge, nor two cations that only share an edge. A bond is listed as broken or made only if their distance also changes by more than 0.5 Å.", "cells_with_a_value": 5, "doubts": ["Some of these results are doubtful; see the notes after them."], "median_barrier_to_permeation_eV": {"r²SCAN+rVV10": 0.15, "rev-vdW-DF2": 0.25, "PBE0-D3(BJ)": 0.17, "r²SCAN": 0.36}, "methods_with_dispersion_agree_on_that": {"on_the_sign": true, "spread_eV": 0.1, "as_a_percent_of_r²SCAN+rVV10's": 67}, "median_barrier_to_diffusion_eV": {"r²SCAN+rVV10": 0.39, "rev-vdW-DF2": 0.46, "PBE0-D3(BJ)": 0.39, "r²SCAN": 0.38}, "r²SCAN+rVV10's_medians_with_the_gas's_zero-point_energy_eV": {"permeation": 0.18, "diffusion": 0.39}, "rough_permeability": {"about": "By transition-state theory at each cell's highest top alone: (kT/h) × (q_top/q_gas) × exp(−E/kT) × L²/(3V) ÷ RT. E is the barrier to permeation with no zero-point energy, L the path's repeat and V the cell's volume. q_top is the partition function of the gas's vibrations there, less the lowest, and q_gas the free ideal gas's in a unit volume, both from the bottoms of their wells. Every method takes r²SCAN+rVV10's vibrations. For a dilute gas, the flux through a film is this times the difference in pressure, divided by the thickness. It leaves out other paths and tops, tunnelling, the film's own motion and any change in the film on heating. It's therefore uncertain by a power of ten at best, and by many where the barrier is high, the film is cold or the cells differ.", "median_log10_of_mol_per_m_s_Pa": {"25 °C": {"r²SCAN+rVV10": -17.6, "rev-vdW-DF2": -19.4, "PBE0-D3(BJ)": -18.0, "r²SCAN": -21.1}, "200 °C": {"r²SCAN+rVV10": -16.4, "rev-vdW-DF2": -17.5, "PBE0-D3(BJ)": -16.6, "r²SCAN": -18.6}, "400 °C": {"r²SCAN+rVV10": -15.7, "rev-vdW-DF2": -16.4, "PBE0-D3(BJ)": -15.8, "r²SCAN": -17.2}}, "r²SCAN+rVV10's_in_each_cell": {"25 °C": [-24.6, -15.1, -17.6, -15.4, -18.9], "200 °C": [-20.9, -14.6, -16.4, -14.9, -17.0], "400 °C": [-19.0, -14.3, -15.7, -14.5, -16.0]}}, "by_cell": {"cell 1": {"search": "The potential tried 74 windows and relaxed 42 hops among 47 sites, in 37,861 force calls. The path repeats after 12.1 Å. DFT was run at 1 of its 3 tops, and at 7 of rival paths.", "highest_top": {"energy_above_the_free_gas_eV": {"r²SCAN+rVV10": 0.53, "rev-vdW-DF2": 0.59, "PBE0-D3(BJ)": 0.54, "r²SCAN": 0.74}, "r²SCAN+rVV10": {"it_is": "a converged saddle", "zero-point_energy_above_the_free_gas's_eV": 0.04, "gas's_wavenumbers_per_cm": [130, 140, 180, 200, 2490], "gas's_bonds_Å": [1.112], "nearest_contacts_Å": "N···H 2.29, N···H 2.37, N···H 2.38, N···H 2.45, N···H 2.48, N···H 2.53", "gas's_Bader_charge": -0.03, "from_its_centre_to_the_untouched_film's_nearest_atom_Å": 1.9, "film's_largest_move_Å": "H 0.62", "film's_strain_energy_eV": 0.36, "film's_bonds_changed": "none", "gas's_atoms_from_its_centre_Å": "N 0.00 0.07 0.55; N 0.00 -0.07 -0.55", "film's_atoms_within_4_Å_of_that_centre": "H -2.21 -0.54 0.55; H 2.21 -0.89 -0.30; H -0.54 2.14 -1.23; H -0.63 2.44 0.52; H 1.49 -1.87 0.99; H -0.77 -2.44 -1.04; H 2.27 1.72 0.07; C 2.42 -1.61 0.48; C -0.63 2.91 -0.46; H -2.93 0.94 -0.13; C -3.08 0.10 0.54; H -2.51 -2.12 -1.10; H 3.09 -1.14 1.19; C -1.76 -2.89 -0.92; H 0.26 3.55 -0.53; O -1.92 -2.48 1.90; H 3.52 0.83 -0.81; C 3.29 1.78 -0.31; H -0.13 -0.86 3.71; H -0.67 0.52 -3.75; H -3.91 -0.51 0.16; H 1.55 2.39 2.75; H -0.17 2.38 3.17"}}, "barrier_to_diffusion_eV": {"r²SCAN+rVV10": 0.71, "rev-vdW-DF2": 0.73, "PBE0-D3(BJ)": 0.7, "r²SCAN": 0.72}, "the_step_across_that_top_in_r²SCAN+rVV10": {"gas's_move_Å": 8.6, "film's_largest_move_Å": 0.4, "smallest_ring_found_that_the_gas_passes_through": "our search found none, but can miss a large one", "top_above_the_minima_on_its_two_sides,_at_the_relaxations'_settings_eV": [0.73, 0.69]}}, "cell 2": {"search": "The potential tried 72 windows and relaxed 45 hops among 48 sites, in 26,438 force calls. The path repeats after 17.4 Å. DFT was run at 7 of its 12 tops, and at 0 of rival paths.", "highest_top": {"energy_above_the_free_gas_eV": {"r²SCAN+rVV10": 0.03, "rev-vdW-DF2": 0.05, "PBE0-D3(BJ)": 0.05, "r²SCAN": 0.21}, "r²SCAN+rVV10": {"it_is": "the highest of a few structures that were relaxed across the path, as no saddle converged near the proposed one", "zero-point_energy_above_the_free_gas's_eV": 0.03, "gas's_wavenumbers_per_cm": [90, 100, 120, 140, 2490], "gas's_bonds_Å": [1.112], "nearest_contacts_Å": "N···H 2.61, N···H 2.64, N···H 2.69, N···H 2.79, N···H 2.81, N···H 2.81", "gas's_Bader_charge": -0.02, "from_its_centre_to_the_untouched_film's_nearest_atom_Å": 2.0, "film's_largest_move_Å": "H 0.80", "film's_strain_energy_eV": 0.12, "film's_bonds_changed": "none", "gas's_atoms_from_its_centre_Å": "N -0.06 -0.39 0.39; N 0.06 0.39 -0.39", "film's_atoms_within_4_Å_of_that_centre": "H 1.01 -1.47 -1.95; H -2.45 0.58 0.95; H -0.72 -1.86 -1.92; H 2.51 0.96 1.08; H -1.84 2.21 0.61; H 1.82 2.35 0.21; H 2.67 -1.33 -0.35; C -2.37 1.60 1.34; C 0.25 -2.18 -2.29; O 0.08 1.52 2.84; H 1.40 -2.12 2.03; C 2.33 2.04 1.12; H 0.47 -1.40 3.35; Si -1.55 1.61 2.98; H 0.41 0.97 -3.60; Si 1.40 2.47 2.64; C 3.73 -1.05 -0.28; H -2.67 -0.81 -2.79; H 3.87 -0.11 -0.83; C 1.22 -2.16 3.11"}}, "barrier_to_diffusion_eV": {"r²SCAN+rVV10": 0.3, "rev-vdW-DF2": 0.3, "PBE0-D3(BJ)": 0.32, "r²SCAN": 0.28}, "the_step_across_that_top_in_r²SCAN+rVV10": {"gas's_move_Å": 3.2, "film's_largest_move_Å": 0.9, "smallest_ring_found_that_the_gas_passes_through": "our search found none, but can miss a large one", "top_above_the_minima_on_its_two_sides,_at_the_relaxations'_settings_eV": [0.07, 0.06]}}, "cell 3": {"search": "The potential tried 73 windows and relaxed 55 hops among 82 sites, in 33,592 force calls. The path repeats after 12.3 Å. DFT was run at 3 of its 6 tops, and at 2 of rival paths.", "highest_top": {"energy_above_the_free_gas_eV": {"r²SCAN+rVV10": 0.15, "rev-vdW-DF2": 0.25, "PBE0-D3(BJ)": 0.17, "r²SCAN": 0.36}, "r²SCAN+rVV10": {"it_is": "the highest of a few structures that were relaxed across the path, as no saddle converged near the proposed one", "zero-point_energy_above_the_free_gas's_eV": 0.03, "gas's_wavenumbers_per_cm": [100, 120, 130, 130, 2490], "gas's_bonds_Å": [1.112], "nearest_contacts_Å": "N···H 2.45, N···H 2.61, N···H 2.69, N···H 2.71, N···H 2.71, N···H 2.82", "gas's_Bader_charge": -0.01, "from_its_centre_to_the_untouched_film's_nearest_atom_Å": 1.8, "film's_largest_move_Å": "H 1.25", "film's_strain_energy_eV": 0.24, "film's_bonds_changed": "none", "gas's_atoms_from_its_centre_Å": "N -0.08 -0.52 0.18; N 0.08 0.52 -0.18", "film's_atoms_within_4_Å_of_that_centre": "H -2.49 -0.04 0.13; H 1.60 -1.01 -1.75; H 0.58 -0.09 -2.89; O 1.05 0.10 2.83; H 1.88 -2.19 1.00; H 2.25 2.04 0.40; H -1.68 2.47 -0.70; C 1.30 -0.91 -2.79; H -2.79 -0.47 1.83; C -3.26 -0.25 0.87; O 0.02 2.51 2.34; Si 1.40 1.70 2.68; C 2.69 2.00 1.41; C -2.22 2.81 -1.60; H 1.92 -3.42 -0.27; C 2.47 -3.01 0.58; H 3.47 1.24 1.41; H -1.55 2.69 -2.46; H -3.79 -1.14 0.52"}}, "barrier_to_diffusion_eV": {"r²SCAN+rVV10": 0.39, "rev-vdW-DF2": 0.46, "PBE0-D3(BJ)": 0.39, "r²SCAN": 0.38}, "the_step_across_that_top_in_r²SCAN+rVV10": {"gas's_move_Å": 0.1, "film's_largest_move_Å": 0.6, "top_above_the_minima_on_its_two_sides,_at_the_relaxations'_settings_eV": [0.2, 0.2]}}, "cell 4": {"search": "The potential tried 72 windows and relaxed 33 hops among 61 sites, in 22,646 force calls. The path repeats after 12.3 Å. DFT was run at 3 of its 6 tops, and at 2 of rival paths.", "highest_top": {"energy_above_the_free_gas_eV": {"r²SCAN+rVV10": 0.04, "rev-vdW-DF2": 0.1, "PBE0-D3(BJ)": 0.03, "r²SCAN": 0.21}, "r²SCAN+rVV10": {"it_is": "the highest of a few structures that were relaxed across the path, as no saddle converged near the proposed one", "zero-point_energy_above_the_free_gas's_eV": 0.03, "gas's_wavenumbers_per_cm": [70, 80, 110, 150, 2490], "gas's_bonds_Å": [1.112], "nearest_contacts_Å": "N···H 2.57, N···H 2.61, N···H 2.81, N···H 2.87, N···H 3.07, N···H 3.16", "gas's_Bader_charge": -0.02, "from_its_centre_to_the_untouched_film's_nearest_atom_Å": 2.03, "film's_largest_move_Å": "H 1.05", "film's_strain_energy_eV": 0.17, "film's_bonds_changed": "none", "gas's_atoms_from_its_centre_Å": "N -0.34 0.44 0.00; N 0.34 -0.44 0.00", "film's_atoms_within_4_Å_of_that_centre": "H 0.72 0.79 -2.32; H 1.04 0.03 2.47; H -1.14 -2.32 1.46; H -1.14 -1.00 2.63; H 0.41 2.48 -1.88; H -0.85 -1.47 -2.74; O -2.99 -1.24 -0.38; C -1.77 -1.74 2.14; C 0.83 1.82 -2.64; H 1.75 1.65 2.30; C 1.23 0.98 2.98; Si -3.16 -0.94 1.21; O -3.16 0.66 1.42; O -1.31 2.23 2.45; H -0.92 -2.97 -1.80; H 3.24 1.73 0.18; C -1.47 -2.34 -2.51; H 1.20 3.58 0.57; H 1.90 2.04 -2.73"}}, "barrier_to_diffusion_eV": {"r²SCAN+rVV10": 0.23, "rev-vdW-DF2": 0.3, "PBE0-D3(BJ)": 0.25, "r²SCAN": 0.26}}, "cell 5": {"search": "The potential tried 73 windows and relaxed 46 hops among 93 sites, in 32,215 force calls. The path repeats after 16.9 Å. DFT was run at 4 of its 7 tops, and at 3 of rival paths.", "highest_top": {"energy_above_the_free_gas_eV": {"r²SCAN+rVV10": 0.24, "rev-vdW-DF2": 0.33, "PBE0-D3(BJ)": 0.27, "r²SCAN": 0.45}, "r²SCAN+rVV10": {"it_is": "the highest of a few structures that were relaxed across the path, as no saddle converged near the proposed one", "zero-point_energy_above_the_free_gas's_eV": 0.03, "gas's_wavenumbers_per_cm": [60, 100, 160, 170, 2490], "gas's_bonds_Å": [1.112], "nearest_contacts_Å": "N···H 2.52, N···H 2.53, N···H 2.55, N···H 2.68, N···H 2.76, N···O 2.94", "gas's_Bader_charge": -0.02, "from_its_centre_to_the_untouched_film's_nearest_atom_Å": 1.83, "film's_largest_move_Å": "H 0.97", "film's_strain_energy_eV": 0.27, "film's_bonds_changed": "none", "gas's_atoms_from_its_centre_Å": "N -0.26 0.18 0.46; N 0.26 -0.18 -0.46", "film's_atoms_within_4_Å_of_that_centre": "H -1.31 1.77 -1.18; H -0.36 -2.65 -0.33; H 2.67 0.37 0.06; H -2.20 0.30 -1.60; H 2.53 -1.39 0.28; H -2.02 -2.24 0.15; C -2.05 1.35 -1.86; C 3.03 -0.49 0.63; O 1.27 -0.38 2.90; C -1.21 -2.96 0.29; H 1.91 1.53 -2.21; O -0.90 -1.83 2.97; O -1.02 0.76 3.45; Si -0.14 -0.57 3.63; Si 2.82 -0.29 2.44; Si -0.76 -3.17 2.06; H -2.98 1.89 -1.69"}}, "barrier_to_diffusion_eV": {"r²SCAN+rVV10": 0.5, "rev-vdW-DF2": 0.56, "PBE0-D3(BJ)": 0.51, "r²SCAN": 0.49}, "the_step_across_that_top_in_r²SCAN+rVV10": {"gas's_move_Å": 6.7, "film's_largest_move_Å": 0.8, "smallest_ring_found_that_the_gas_passes_through": "our search found none, but can miss a large one", "top_above_the_minima_on_its_two_sides,_at_the_relaxations'_settings_eV": [0.5, 0.38]}}}, "notes_on_the_results": {"doubts": ["Across cell 3's highest top the gas's centre moves only 0.1 Å, so there it only turns or shifts, and a lower path may avoid that.", "The relaxations from the two sides of cell 4's highest top ended in about the same place, so DFT hasn't shown what it joins.", "In cell 4, r²SCAN+rVV10 confirmed no saddle at 1 of the path's tops, and slid well aside and below the proposal there, so the value may be too low.", "In cell 5, r²SCAN+rVV10 confirmed no saddle at 1 of the path's tops, and slid well aside and below the proposal there, so the value may be too low."]}, "run_times": ["r²SCAN+rVV10 relaxation and vibrations of the free gas, in VASP (2 atoms): 443 s on 16 vCPUs (Intel Xeon).", "single points in r²SCAN+rVV10, then rev-vdW-DF2, then r²SCAN, then PBE0-D3(BJ), in VASP, 16 runs (2 to 146 atoms): 156 to 2,418 s each on 16 vCPUs (AMD EPYC, Intel Xeon).", "r²SCAN+rVV10 relaxation of the film alone, in VASP, 10 runs (144 atoms): 234 to 1,158 s each on 16 vCPUs (AMD EPYC, Intel Xeon).", "the search for sites and paths with the learned potential PET-MAD-S 1.6, 5 runs (146 atoms): 4,468 to 10,370 s each on 16 vCPUs (AMD EPYC, Intel Xeon).", "r²SCAN+rVV10 relaxation of the gas at a site, in VASP, 20 runs (146 atoms): 249 to 1,680 s each on 16 vCPUs (AMD EPYC, Intel Xeon).", "r²SCAN+rVV10 search for the saddle at a top, in VASP, 32 runs (146 atoms): 562 to 2,633 s each on 16 vCPUs (AMD EPYC, Intel Xeon).", "r²SCAN+rVV10 relaxations from both sides of the highest top, in VASP, 5 runs (146 atoms): 1,268 to 3,066 s each on 16 vCPUs (AMD EPYC, Intel Xeon).", "single points in r²SCAN+rVV10, in VASP, 10 runs (144 atoms): 317 to 540 s each on 16 vCPUs (AMD EPYC, Intel Xeon).", "r²SCAN+rVV10 vibrations of the gas in the held film, in VASP, 10 runs (146 atoms): 616 to 1,358 s each on 16 vCPUs (AMD EPYC, Intel Xeon)."]}